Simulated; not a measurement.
{"formula": "LaOsGeSi", "space_group": "P2_1/m", "property": "plasma frequency and Fermi velocity", "method": {"name": "r²SCAN", "program": "The DFT code and BoltzTraP2 26.3.1", "known_error": "In our tests on 28 metals, its plasma frequencies missed the measured ones by 13% in the median and were mostly too high, most of all in the magnets Fe and FeSn, at 1.7 and 2.6 times the measured."}, "notes": ["BoltzTraP2 interpolated the bands from 371 irreducible k-points. The sums over the Fermi surface are at 300 K, without spin–orbit coupling. The plasma frequency is Drude's, unscreened. All electrons are taken to have one mean free path λ, which isn't calculated. Correlations that make electrons heavier are left out."], "structure": {"cell": {"a": 4.515, "b": 4.256, "c": 8.471, "beta": 102.45}, "sites": [["La", "2e", 0.1048, 0.25, 0.207], ["Os", "2e", 0.379, 0.25, 0.6062], ["Ge", "2e", 0.4433, 0.25, 0.9021], ["Si", "2e", 0.8298, 0.25, 0.5014]], "relaxed_in": "r²SCAN", "starting_structure": "a calculated one from the Open Quantum Materials Database"}, "values": {"plasma_frequency_eV": 3.28, "rms_fermi_velocity_1e5_m_per_s": 4.67, "resistivity_times_mean_free_path_1e-16_ohm_m2": 23.4, "lowest_plasma_frequency_eV": 2.67, "highest_plasma_frequency_eV": 3.75, "resistivity_times_mean_free_path_along_best_axis_1e-16_ohm_m2": 19.8, "resistivity_times_mean_free_path_along_worst_axis_1e-16_ohm_m2": 31.5}, "ground_state": {"method": "r²SCAN", "program": "dft", "energy_above_hull_meV_per_atom": 0, "magnetic_order": "none"}, "notes_on_the_results": {"notes": ["The plasma frequency is 3.75 eV at 2° from a, 3.32 along b and 2.67 at 2° from the normal to the ab plane, with a root mean square of 3.28. On their own k-mesh, these sums have 0.37 states per eV and atom at the Fermi level.", "The resistivity times λ is 19.8 × 10⁻¹⁶ Ω m² along a, 21.9 along b and 31.5 normal to the ab plane, with a harmonic mean of 23.4."]}, "run_times": {"this_property": ["r²SCAN single point with band energies, 3 runs (8 atoms, 280 k-points): from 10 s (bands at 144 k-points) to 14 s (bands at 320 k-points) on 16 vCPUs (Intel Xeon), summing to 36 s.", "BoltzTraP2, band interpolation and Boltzmann transport, 2 runs (8 atoms, 5 bands): 6 s (144 irreducible k-points) and 7 s (371 irreducible k-points) on 4 vCPUs (AMD EPYC).", "Together these used 10 vCPU-minutes."]}}